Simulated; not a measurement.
{"formula": "BaLaAuTe2Se", "space_group": "Cmcm", "property": "Seebeck coefficient against doping and temperature", "of": {"carriers": "electrons"}, "method": {"name": "Boltzmann equation at a constant relaxation time, on r²SCAN's bands with spin–orbit coupling and without rVV10", "program": "The DFT code and BoltzTraP2 26.3.1", "known_error": "In our only tests with gaps over 1 eV in r²SCAN, on three oxides and TiCoSb, whose gaps reach 2.2 eV, it fell short of all 14 measured coefficients, typically by a third. Our checks add no k-points between the lines that a note describes, so a value can occasionally be off by several times what they show, above all where many bands cross near an edge, as in a supercell."}, "notes": ["Each mass is that of one parabolic band with as many electrons and the same conductivity or Seebeck coefficient.", "The values without an axis are for grains of all orientations side by side.", "While one sign of carrier conducts, the coefficient depends on how the relaxation time changes with energy, and not on its length. The second set of values has scattering in proportion to the density of states, which in doped crystals missed measurements by more, nearly always falling short, and sometimes had the wrong sign.", "The highest power factor is sought among the dopings of 10¹⁷ to 10²¹ per cm³ that give the coefficient the carriers' own sign, and leave the Fermi level within 0.5 eV of the gap.", "Doping only moves the Fermi level in the static crystal's bands, which is crude at 10²¹ per cm³. Phonon drag and polarons are left out, and whether the crystal can be so doped or so heated isn't calculated.", "The remaining notes are on the crystal's structure and ground state.", "Without spin–orbit coupling, a narrow gap in r²SCAN+rVV10 of a compound of Sb, Te, Hg or Tl can be too wide as well as too narrow.", "With spin–orbit coupling a gap in r²SCAN+rVV10 is usually too narrow, so it needn't be nearer the real one than the gap without."], "caution": "Some of these results are doubtful; see the notes after them.", "structure": {"cell": {"a": 4.509, "b": 14.891, "c": 11.219}, "sites": [["Ba", "4c", 0, 0.2661, 0.25], ["La", "4a", 0, 0, 0], ["Au", "4c", 0, 0.5305, 0.25], ["Te", "8f", 0, 0.3518, 0.5605], ["Se", "4c", 0, 0.9263, 0.25]], "relaxed_in": "r²SCAN+rVV10", "starting_structure": "a calculated one from the Open Quantum Materials Database"}, "values": {"net_doping_per_cm3": [1e+18, 1e+19, 1e+20, 1e+21], "seebeck_coefficient_microvolt_per_K": {"300 K": [-471, -277, -112, -32], "600 K": [-571, -374, -190, -66], "900 K": [-621, -435, -244, -94]}, "seebeck_coefficient_with_scattering_by_density_of_states_microvolt_per_K": {"300 K": [-417, -226, -68, -19], "600 K": [-506, -310, -127, -33], "900 K": [-546, -364, -175, -49]}, "seebeck_coefficient_by_axis_microvolt_per_K": {"a": {"300 K": [-472, -278, -115, -37], "600 K": [-579, -382, -200, -73], "900 K": [-634, -447, -257, -102]}, "b": {"300 K": [-472, -280, -110, -20], "600 K": [-562, -365, -177, -45], "900 K": [-596, -415, -222, -68]}, "c": {"300 K": [-467, -273, -107, -29], "600 K": [-563, -366, -182, -64], "900 K": [-616, -426, -236, -92]}}, "conductivity_over_relaxation_time_1e18_per_ohm_m_s": {"300 K": [0.048, 0.47, 4.5, 31], "600 K": [0.044, 0.43, 4.2, 31], "900 K": [0.04, 0.39, 3.8, 30]}, "conductivity_over_relaxation_time_by_axis_1e18_per_ohm_m_s": {"a": {"300 K": [0.073, 0.72, 6.9, 59], "600 K": [0.068, 0.68, 6.6, 57], "900 K": [0.065, 0.64, 6.3, 56]}, "b": {"300 K": [0.037, 0.37, 3.6, 18], "600 K": [0.033, 0.33, 3.1, 17], "900 K": [0.028, 0.28, 2.6, 16]}, "c": {"300 K": [0.034, 0.33, 3.1, 18], "600 K": [0.029, 0.29, 2.7, 18], "900 K": [0.026, 0.25, 2.4, 18]}}, "undoped_seebeck_coefficient_microvolt_per_K": {"600 K": -18, "900 K": -59}, "undoped_seebeck_coefficient_with_scattering_by_density_of_states_microvolt_per_K": {"600 K": 281, "900 K": 102}, "undoped_seebeck_coefficient_by_axis_microvolt_per_K": {"a": {"600 K": -20, "900 K": -113}, "b": {"600 K": 134, "900 K": 126}, "c": {"600 K": -247, "900 K": -197}}, "undoped_conductivity_over_relaxation_time_1e18_per_ohm_m_s": {"600 K": 9.8e-05, "900 K": 0.0064}, "undoped_conductivity_over_relaxation_time_by_axis_1e18_per_ohm_m_s": {"a": {"600 K": 0.00015, "900 K": 0.01}, "b": {"600 K": 8.4e-05, "900 K": 0.0056}, "c": {"600 K": 5.4e-05, "900 K": 0.0035}}, "undoped_carriers_of_each_sign_per_cm3": {"600 K": 1100000000000000.0, "900 K": 8.6e+16}, "fermi_level_above_the_conduction_band_bottom_eV": {"300 K": [-0.08, -0.01, 0.08, 0.32], "600 K": [-0.21, -0.09, 0.05, 0.31], "900 K": [-0.37, -0.19, 0.0, 0.29]}, "conductivity_mass_in_electron_masses": {"300 K": [0.59, 0.59, 0.62, 0.9], "600 K": [0.65, 0.65, 0.68, 0.91], "900 K": [0.72, 0.72, 0.75, 0.94]}, "seebeck_mass_in_electron_masses": {"300 K": [0.84, 0.85, 0.89, 1.1], "600 K": [0.91, 0.92, 0.95, 1.1], "900 K": [0.98, 0.98, 1.0, 1.1]}, "highest_power_factor_over_relaxation_time_1e10_W_per_m_K2_s": {"300 K": 5.7, "600 K": 17, "900 K": 29}, "doping_at_that_power_factor_per_cm3": {"300 K": 8e+19, "600 K": 3e+20, "900 K": 4e+20}, "seebeck_coefficient_at_that_power_factor_microvolt_per_K": {"300 K": -125, "600 K": -126, "900 K": -141}, "gap_of_these_bands_eV": 1.1}, "ground_state": {"method": "r²SCAN+rVV10", "program": "dft", "energy_above_hull_meV_per_atom": 19, "magnetic_order": "none"}, "notes_on_the_results": {"notes": ["The undoped crystal's own electrons and holes change the coefficient by 10 μV/K or more up to 10¹⁸ per cm³ at 900 K, and the second set's often at heavier doping and lower temperature too. Those values hang on the gap, and on giving electrons and holes the same relaxation time. r²SCAN usually makes a gap too narrow. HSE06 gives these bands a gap of 1.31 eV.", "The bands have a gap of 1.10 eV, against a gap of 1.21 eV without spin–orbit coupling. r²SCAN puts empty f bands too low and filled ones too high, so these results would be unreliable if the narrow f bands of La lay near a band edge, which this calculation doesn't tell.", "Within 0.3 eV of their bottom, the conduction bands have minima at a point near k = (0, 0.86, 0) (2 valleys), at the zone-boundary point k = (0, 1, 0) (one valley, 0.03 eV higher) and at Γ (one valley, 0.19 eV higher). Here k is in the reciprocal axes of the conventional cell. Valleys with a barrier of under 15 meV between them count as one. Where two bands cross, the interpolation can make the crossing look like a valley.", "The sums count the calculated bands' states within 1.2 eV of the band edges, with BoltzTraP2's limit on the Fermi function's argument (fd._FD_XMAX) set to 60. For the second set, our script finds the mean squared velocity at each energy in bins of 0.005 meV, on up to eight randomly shifted k-meshes.", "BoltzTraP2 interpolated the bands from 320 k-points that symmetry leaves distinct, and misses further points near the edges by about 1 meV. The crystal's lattice planes lie up to 11.2 Å apart, so each k-point near a band edge was put on a line of 12 across the zone, at right angles to those planes. As a check, the sums were repeated with lines of half as many, and with a Fourier series that is smoother from one line to the next, each time with other random shifts. That changes the given tables of Seebeck coefficients and conductivities by 5% or less, with a coefficient's size taken as at least 86 μV/K and at most 500.", "The undoped values hang on the gap, and the coefficient above all on the assumption that electrons and holes have the same relaxation time. At 600 and 900 K the two sets disagree even in its sign, so the bands alone don't settle it. At 600 and 900 K they hold only for a perfect crystal, since a real one's defects can outnumber so few carriers. At 300 K so few carriers cross the gap that they aren't given."]}, "run_times": {"this_property": ["r²SCAN single point, 2 runs (12 atoms): 14 s (24 k-points) and 26 s (120 k-points) on 4 vCPUs (AMD EPYC).", "r²SCAN single point with band energies (12 atoms, 24 k-points, bands at 49 k-points): 9 s on 16 vCPUs (AMD EPYC).", "r²SCAN single point with band energies, 2 runs (12 atoms, 24 k-points): 16 s (bands at 7 k-points) and 19 s (bands at 8 k-points) on 4 vCPUs (AMD EPYC).", "r²SCAN+SOC single point with band energies, 3 runs (12 atoms, 24 k-points): from 38 s (bands at 28 k-points) to 1.7 min (bands at 79 k-points) on 16 vCPUs, summing to 3.0 min.", "r²SCAN+SOC single point with band energies (12 atoms, 24 k-points, bands at 191 k-points): 91 s on 16 vCPUs (Intel Xeon).", "BoltzTraP2, band interpolation and Boltzmann transport, 3 runs (12 atoms, 12 bands): from 13 s to 15 s (both of those: 320 irreducible k-points) on 4 vCPUs (AMD EPYC), summing to 42 s.", "BoltzTraP2, band interpolation and search for valleys (12 atoms, 12 bands, 135 irreducible k-points): 2 s on 4 vCPUs (AMD EPYC).", "Together these used 83 vCPU-minutes."]}}